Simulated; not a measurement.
{"formula": "ZnSeO3", "space_group": "P2_1/c", "property": "phonon spectrum", "method": {"name": "harmonic phonons by finite displacements in r²SCAN", "program": "The DFT code for the forces and phonopy 4.13 for the interpolation, with our own scripts for the force constants and sums", "known_error": "In our tests of r²SCAN on insulators without moments, the highest optical frequency at Γ, without any longitudinal shift, was typically 1.3% from the measured one (91 crystals) and the entropy at 298 K 1.2% (62), with nine in ten within about 6 and 4%, but one soft polar mode was 30% too low."}, "notes": ["The force constants are from frozen waves at 8 distinct wavevectors, on a superlattice that is at least 10 Å across.", "The LO–TO splitting is from Born charges and ε∞ found by perturbation theory with r²SCAN.", "The optical frequencies at Γ are without the shift of the longitudinal modes.", "The sums over the modes are given whether or not the crystal survives to each temperature, and leave out anharmonicity and thermal expansion.", "An instability between the calculated wavevectors could be missed, as could a weak one to a uniform strain.", "The Debye temperature is that of a Debye spectrum with the same mean frequency, and can lie far from the usual one, which rests on the sound waves.", "The dispersion's lines are in the reciprocal axes of the conventional cell, and run from Γ up to the wave that doubles the primitive cell. A point with * is interpolated, which is least sure for the lowest branches, and can make a real mode imaginary. At ζ = 0 the longitudinal modes have their shift for that direction.", "Wavevectors q are in the reciprocal axes of the conventional cell.", "The remaining notes are on the crystal's structure and ground state.", "The gap in r²SCAN is typically 20 to 30% too narrow, by our tests."], "caution": "The crystal's structure or ground state is in some doubt; see the notes after the results.", "structure": {"cell": {"a": 5.157, "b": 9.843, "c": 5.875, "beta": 107.19}, "sites": [["Zn", "4e", 0.2222, 0.1845, 0.3388], ["Se", "4e", 0.2943, 0.604, 0.6379], ["O", "4e", 0.0128, 0.7031, 0.5219], ["O", "4e", 0.2048, 0.5139, 0.8459], ["O", "4e", 0.4809, 0.2195, 0.6885]], "relaxed_in": "r²SCAN", "starting_structure": "a guess, made by putting other elements into another crystal's structure, and relaxing or resizing it with learned potentials"}, "values": {"has_imaginary_modes": false, "highest_frequency_cm-1": 859, "optical_frequencies_at_gamma_cm-1": [58, 59, 77, 86, 88, 105, 108, 120, 123, 124, 128, 138, 146, 150, 152, 167, 171, 180, 182, 184, 192, 203, 210, 228, 228, 252, 271, 281, 283, 312, 323, 336, 338, 375, 389, 390, 398, 400, 419, 480, 484, 511, 516, 527, 536, 653, 658, 699, 727, 734, 759, 763, 816, 819, 825, 839, 841], "highest_longitudinal_frequency_at_gamma_cm-1": 859, "frequencies_at_zone_boundary_cm-1": {"q = (0, 1/2, 0)": [31, 31, 42, 42, 69, 69, 84, 84, 107, 107, 116, 116, 127, 127, 142, 142, 152, 152, 166, 166, 174, 174, 196, 196, 209, 209, 237, 237, 260, 260, 283, 283, 323, 323, 338, 338, 383, 383, 391, 391, 416, 416, 486, 486, 512, 512, 534, 534, 655, 655, 727, 727, 762, 762, 798, 798, 835, 835, 842, 842], "q = (1/2, 1/2, 1/2)": [43, 43, 78, 78, 82, 82, 94, 94, 116, 116, 124, 124, 135, 135, 139, 139, 148, 148, 156, 156, 178, 178, 187, 187, 215, 215, 225, 225, 260, 260, 295, 295, 330, 330, 334, 334, 382, 382, 387, 387, 438, 438, 446, 446, 527, 527, 529, 529, 672, 672, 696, 696, 750, 750, 793, 793, 828, 828, 842, 842], "q = (1/2, 0, 0)": [49, 75, 77, 80, 83, 85, 86, 94, 101, 109, 113, 119, 125, 125, 128, 149, 154, 155, 160, 164, 174, 175, 187, 201, 208, 211, 220, 227, 264, 285, 287, 288, 298, 329, 334, 340, 366, 388, 401, 415, 418, 429, 460, 471, 502, 518, 540, 542, 634, 638, 699, 719, 763, 770, 782, 826, 826, 830, 839, 847], "q = (1/2, 0, 1/2)": [55, 55, 73, 73, 84, 84, 101, 101, 108, 108, 117, 117, 128, 128, 144, 144, 155, 155, 160, 160, 167, 167, 196, 196, 215, 215, 224, 224, 260, 260, 297, 297, 326, 326, 337, 337, 377, 377, 392, 392, 438, 438, 446, 446, 525, 525, 532, 532, 674, 674, 694, 694, 748, 748, 796, 796, 826, 826, 843, 843], "q = (0, 0, 1/2)": [58, 58, 82, 82, 82, 82, 91, 91, 110, 110, 112, 112, 123, 123, 139, 139, 151, 151, 174, 174, 187, 187, 200, 200, 209, 209, 223, 223, 263, 263, 279, 279, 322, 322, 333, 333, 381, 381, 403, 403, 443, 443, 456, 456, 521, 521, 539, 539, 671, 671, 701, 701, 747, 747, 796, 796, 833, 833, 836, 836], "q = (0, 1/2, 1/2)": [61, 61, 82, 82, 88, 88, 91, 91, 93, 93, 121, 121, 127, 127, 140, 140, 149, 149, 163, 163, 195, 195, 197, 197, 215, 215, 216, 216, 271, 271, 274, 274, 321, 321, 333, 333, 380, 380, 405, 405, 443, 443, 453, 453, 522, 522, 538, 538, 674, 674, 686, 686, 773, 773, 783, 783, 834, 834, 835, 835], "q = (1/2, 1/2, 0)": [62, 62, 77, 77, 79, 79, 87, 87, 107, 107, 120, 120, 130, 130, 142, 142, 148, 148, 163, 163, 173, 173, 192, 192, 207, 207, 225, 225, 270, 270, 288, 288, 320, 320, 337, 337, 372, 372, 409, 409, 427, 427, 466, 466, 510, 510, 541, 541, 636, 636, 716, 716, 749, 749, 807, 807, 835, 835, 842, 842]}, "dispersion_cm-1": {"(ζ, 0, 0)": {"ζ = 0": [0, 0, 0, 58, 59, 77, 86, 88, 105, 108, 122, 124, 125, 128, 138, 147, 150, 152, 167, 171, 180, 184, 188, 192, 210, 228, 228, 252, 271, 272, 281, 283, 312, 323, 336, 338, 375, 389, 390, 398, 400, 419, 480, 484, 511, 516, 527, 536, 658, 699, 727, 734, 759, 763, 768, 819, 825, 825, 839, 844], "ζ = 1/4*": [33, 41, 63, 73, 81, 82, 90, 97, 101, 108, 109, 122, 127, 131, 135, 138, 143, 153, 161, 168, 179, 183, 187, 200, 220, 220, 225, 243, 254, 268, 285, 292, 307, 330, 334, 341, 368, 389, 397, 406, 408, 424, 471, 476, 506, 518, 533, 541, 666, 669, 675, 741, 749, 777, 778, 823, 826, 833, 834, 846], "ζ = 1/2": [49, 75, 77, 80, 83, 85, 86, 94, 101, 109, 113, 119, 125, 125, 128, 149, 154, 155, 160, 164, 174, 175, 187, 201, 208, 211, 220, 227, 264, 285, 287, 288, 298, 329, 334, 340, 366, 388, 401, 415, 418, 429, 460, 471, 502, 518, 540, 542, 634, 638, 699, 719, 763, 770, 782, 826, 826, 830, 839, 847]}, "(0, ζ, 0)": {"ζ = 0": [0, 0, 0, 58, 59, 77, 86, 88, 105, 108, 120, 123, 124, 128, 138, 146, 150, 152, 167, 171, 180, 182, 184, 198, 203, 210, 228, 237, 252, 277, 281, 283, 312, 336, 336, 338, 375, 389, 390, 398, 408, 419, 480, 492, 511, 516, 529, 536, 653, 658, 727, 727, 759, 763, 788, 816, 825, 839, 841, 842], "ζ = 1/4*": [16, 23, 30, 54, 56, 76, 81, 98, 104, 108, 110, 120, 127, 128, 138, 146, 151, 153, 166, 167, 176, 178, 192, 198, 205, 211, 232, 237, 253, 270, 283, 283, 315, 332, 337, 339, 377, 388, 390, 394, 412, 418, 481, 490, 511, 514, 531, 536, 653, 657, 727, 727, 760, 763, 791, 809, 830, 838, 841, 842], "ζ = 1/2": [31, 31, 42, 42, 69, 69, 84, 84, 107, 107, 116, 116, 127, 127, 142, 142, 152, 152, 166, 166, 174, 174, 196, 196, 209, 209, 237, 237, 260, 260, 283, 283, 323, 323, 338, 338, 383, 383, 391, 391, 416, 416, 486, 486, 512, 512, 534, 534, 655, 655, 727, 727, 762, 762, 798, 798, 835, 835, 842, 842]}, "(0, 0, ζ)": {"ζ = 0": [0, 0, 0, 58, 59, 77, 86, 88, 105, 108, 122, 124, 126, 128, 138, 150, 152, 160, 167, 171, 180, 184, 188, 192, 210, 226, 228, 228, 252, 271, 281, 283, 312, 323, 336, 344, 389, 390, 390, 398, 400, 423, 480, 484, 516, 527, 536, 538, 658, 699, 704, 727, 734, 759, 763, 816, 819, 825, 839, 856], "ζ = 1/4*": [32, 38, 65, 73, 74, 78, 88, 90, 99, 100, 118, 125, 129, 131, 133, 145, 152, 157, 163, 167, 184, 192, 194, 199, 205, 219, 232, 237, 241, 269, 280, 282, 315, 324, 333, 340, 382, 385, 397, 403, 412, 433, 470, 476, 517, 524, 537, 539, 660, 693, 703, 706, 738, 756, 777, 811, 826, 827, 838, 848], "ζ = 1/2": [58, 58, 82, 82, 82, 82, 91, 91, 110, 110, 112, 112, 123, 123, 139, 139, 151, 151, 174, 174, 187, 187, 200, 200, 209, 209, 223, 223, 263, 263, 279, 279, 322, 322, 333, 333, 381, 381, 403, 403, 443, 443, 456, 456, 521, 521, 539, 539, 671, 671, 701, 701, 747, 747, 796, 796, 833, 833, 836, 836]}}, "density_of_states": {"bin_width_cm-1": 50, "percent_of_modes": [2, 12, 14, 12, 7, 6, 7, 5, 5, 3, 7, 0, 1, 4, 3, 4, 8, 0]}, "mean_frequency_cm-1": 348, "mean_frequency_by_element_cm-1": {"Zn": 173, "Se": 257, "O": 436}, "debye_temperature_of_the_mean_frequency_K": 667, "widest_gap_cm-1": 80, "branch_groups": [{"branches": 36, "range_cm-1": [0, 345], "kinetic_energy_percent": {"O": 43, "Zn": 31, "Se": 26}}, {"branches": 8, "range_cm-1": [365, 492], "kinetic_energy_percent": {"O": 88}}, {"branches": 4, "range_cm-1": [502, 554], "kinetic_energy_percent": {"O": 84, "Se": 12}}, {"branches": 12, "range_cm-1": [634, 859], "kinetic_energy_percent": {"O": 85, "Se": 14}}], "zero_point_energy_meV_per_atom": 64.7, "vibrational_free_energy_meV_per_atom": {"50 K": 64, "100 K": 62, "200 K": 50, "298 K": 30, "600 K": -67, "1000 K": -250}, "vibrational_entropy_J_per_K_mol_atoms": {"50 K": 2.3, "100 K": 7.1, "200 K": 15.8, "298 K": 22.8, "600 K": 37.8, "1000 K": 49.9}, "isochoric_heat_capacity_J_per_K_mol_atoms": {"50 K": 4.4, "100 K": 9.6, "200 K": 15.8, "298 K": 19.2, "600 K": 23.0, "1000 K": 24.2}, "isochoric_specific_heat_at_298_K_J_per_g_K": 0.498, "mean_on_site_force_constant_N_per_m": {"Zn": 152, "Se": 557, "O": 236}, "rms_displacement_along_one_axis_at_298_K_Å": {"Zn": 0.106, "Se": 0.099, "O": 0.12}, "rms_displacement_along_one_axis_at_0_K_Å": {"Zn": 0.045, "Se": 0.04, "O": 0.063}, "rms_displacement_by_axis_at_298_K_Å": {"Zn": {"a": 0.112, "b": 0.106, "c": 0.104}, "Se": {"a": 0.093, "b": 0.102, "c": 0.105}, "O": {"a": 0.124, "b": 0.124, "c": 0.118}}}, "measured": ["Measured on ZnSeO3 (phase not stated): standard entropy 23.5 cal/(mol K) (298 K).", "Measured on ZnSeO3 (phase not stated): standard entropy 23.5 cal/(mol K), or 19.7 J/(K·mol of atoms) (298 K)."], "ground_state": {"method": "r²SCAN", "program": "dft", "energy_above_hull_meV_per_atom": 17, "magnetic_order": "none"}, "notes_on_the_results": {"notes": ["The zone's boundary is listed only where a wave doubles the cell. The softest mode there has 41% of its kinetic energy on Zn, 34% on Se and 25% on O.", "The remaining notes are on the crystal's structure and ground state.", "The crystal's relaxation moved far from the starting structure.", "The crystal lies 17 meV per atom above another structure of this formula, a measured one (COD 9017370) in space group Pbca."]}, "run_times": {"this_property": ["r²SCAN single point, 33 runs (20 atoms, 48 k-points): 40 to 74 s each on 4 vCPUs (Intel Xeon), summing to 28 min.", "r²SCAN single point, 106 runs (40 atoms, 24 k-points): 10 to 60 s each on 16 vCPUs, summing to 48 min.", "r²SCAN DFPT permittivity and Born charges with their ground state (20 atoms, 40 k-points, further k-points of its own for the field's response): 12 s on 16 vCPUs (AMD EPYC).", "phonopy, phonon spectrum and thermal properties from given force constants (20 atoms): 7 s on 4 vCPUs (AMD EPYC).", "phonopy, phonon density of states from given force constants (20 atoms): 4 s on 4 vCPUs (AMD EPYC).", "phonopy, phonon dispersion from given force constants (20 atoms): 2 s on 4 vCPUs (AMD EPYC).", "Together these used 15 vCPU-hours."]}}